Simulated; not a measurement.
{"formula": "La6Pt2In", "space_group": "C2/m", "property": "Bader charges", "method": {"name": "r²SCAN, with Bader's analysis of the density", "program": "our DFT code", "known_error": "In our tests on over 100 crystals, our DFT code's and VASP's mean charges of an element differed by 0.01 e in the median, and by about 0.3 e at most, in perchlorates, where our DFT code's match a calculation with all the electrons."}, "notes": ["Sites are numbered by element in the order of the structure's list, and are given only where an element's atoms differ by 0.05 e or more.", "A Bader charge is not an oxidation state: in a salt it's usually smaller, and in an alloy it also counts how the atoms share the space.", "Our own script averages the atoms' charges, and gives any maximum of the density on a bond between two like atoms of a non-metal or metalloid to those atoms.", "Electrons between the atoms, as in an electride, count as an atom's unless the density has a maximum there.", "The values leave out spin–orbit coupling."], "values": {"mean_charges_e": {"La": 0.93, "Pt": -1.84, "In": -1.89}, "charges_of_unlike_sites_e": {"La1": 0.84, "La2": 0.99, "La3": 0.96}, "mean_basin_volumes_Å3": {"La": 27.2, "Pt": 29.7, "In": 46.3}}, "structure": {"cell": {"a": 10.875, "b": 5.237, "c": 9.469, "beta": 94.59}, "sites": [["La", "4i", 0.069, 0, 0.3565], ["La", "4i", 0.3078, 0, 0.8984], ["La", "4i", 0.3894, 0, 0.3358], ["Pt", "4i", 0.2604, 0, 0.6101], ["In", "2a", 0, 0, 0]], "relaxed_in": "r²SCAN", "starting_structure": "a calculated one from the Alexandria database"}, "ground_state": {"method": "r²SCAN", "program": "our DFT code", "energy_above_hull_meV_per_atom": 82, "magnetic_order": "none"}, "run_times": {"this_property": ["Our DFT code, r²SCAN single point with Bader charges (9 atoms, 360 k-points): 30 s on 16 vCPUs (Intel Xeon)."]}}